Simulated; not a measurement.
{"formula": "Sr2Cu(AsO4)2", "space_group": "C2/m", "property": "band gap", "method": {"name": "HSE06, without phonons or spin–orbit coupling", "program": "dft", "known_error": "In our tests on nine magnetic oxides of copper, HSE06's gap was always wider than the measured one, by 1.4 eV on average."}, "notes": ["Whether the gap is direct is judged in the zone of the magnetic cell, which is twice as large as the crystal's primitive cell and folds its bands.", "Excitations within a partly filled d shell can absorb light far below this gap.", "The remaining notes are on the crystal's structure and ground state.", "r²SCAN can choose the wrong magnetic order, or give one to a crystal that really has none."], "structure": {"cell": {"a": 11.817, "b": 5.251, "c": 6.806, "beta": 108.71}, "sites": [["Sr", "4i", 0.3316, 0, 0.2761], ["Cu", "2a", 0, 0, 0], ["As", "4i", 0.3555, 0, 0.7871], ["O", "4i", 0.214, 0, 0.627], ["O", "4i", 0.4518, 0, 0.6553], ["O", "8j", 0.1294, 0.2437, 0.0506]], "relaxed_in": "r²SCAN", "starting_structure": "a calculated one, made by putting other elements into a structure from the Materials Project or the Crystallography Open Database and relaxing it with the learned potential PET-OMat"}, "values": {"band_gap_eV": 4.22, "gap_type": "indirect", "least_direct_gap_eV": 4.29, "sizes_of_the_largest_moments_within_atomic_spheres_μB": {"Cu": 0.75}}, "ground_state": {"method": "r²SCAN", "program": "dft", "energy_above_hull_meV_per_atom": 8, "band_gap_eV": 1.87, "magnetic_order": "antiferromagnetic"}, "run_times": {"this_property": ["HSE06 single point with band energies (26 atoms, 18 k-points, bands at 7 k-points, spin-polarised): 76 s on 16 vCPUs (AMD EPYC)."]}}